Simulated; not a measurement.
{"formula": "Mg2(SO3)(SO4)", "space_group": "P-1", "property": "electronic permittivity and Born charges", "method": {"name": "HSE06 perturbation theory, with the ions held, on the structure from r²SCAN", "program": "dft", "known_error": "In our tests of HSE06 on 19 crystals without moments, the electronic permittivity was typically 2% from the measured one, and at worst 35% too low."}, "notes": ["The indices and the reflectance, at normal incidence, hold well below the gap and above the vibrations, and the polarisability is by Clausius and Mossotti's relation. A single permittivity is a mean over directions, and the single index and the reflectance follow from the mean electronic permittivity. The principal indices are listed lowest first, and the birefringence is their spread.", "Tensors have x along a and y in the plane of a and b, and a Born tensor is that of the atom at its site's listed position, with a row for each direction of the field. An element's sites are numbered in the structure's order.", "The structure's stability wasn't tested in HSE06.", "The remaining notes are on the crystal's structure and ground state.", "The gap in r²SCAN is typically 20 to 30% too narrow, by our tests."], "values": {"electronic_permittivity": 2.4, "refractive_index": 1.55, "principal_refractive_indices": [1.498, 1.571, 1.581], "birefringence": 0.083, "reflectance_below_the_gap": 0.047, "electronic_polarisability_Å3_per_formula_unit": 10.8, "electronic_permittivity_tensor": [[2.42, -0.1, 0.05], [-0.1, 2.32, 0.05], [0.05, 0.05, 2.47]], "born_charges_e": [{"site": "Mg1", "mean": 2.22, "tensor": [[2.32, -0.07, 0.09], [-0.24, 2.08, 0.15], [0.04, 0.16, 2.27]]}, {"site": "Mg2", "mean": 2.26, "tensor": [[2.03, -0.28, 0.19], [-0.13, 2.32, 0.1], [0.16, 0, 2.43]]}, {"site": "S1", "mean": 3.5, "tensor": [[3.26, -0.16, 0.14], [-0.25, 3.71, 0.05], [0.25, 0.04, 3.53]]}, {"site": "S2", "mean": 2.53, "tensor": [[2.95, -0.53, 0.14], [-0.41, 1.67, 0.22], [0.15, 0.22, 2.95]]}, {"site": "O1", "mean": -1.59, "tensor": [[-1.1, 0.03, -0.51], [0.06, -1.31, -0.19], [-0.51, -0.2, -2.35]]}, {"site": "O2", "mean": -1.55, "tensor": [[-1.16, -0.23, 0.09], [-0.23, -2.01, 0.68], [0.01, 0.7, -1.46]]}, {"site": "O3", "mean": -1.44, "tensor": [[-1.14, 0.53, 0.06], [0.61, -2.01, -0.48], [0.09, -0.45, -1.18]]}, {"site": "O4", "mean": -1.65, "tensor": [[-2.41, -0.31, 0.85], [0.22, -0.99, -0.2], [0.91, 0.03, -1.54]]}, {"site": "O5", "mean": -1.23, "tensor": [[-1.71, -0.02, -0.08], [-0.06, -1.04, 0.05], [-0.11, 0.1, -0.95]]}, {"site": "O6", "mean": -1.43, "tensor": [[-1.83, 0.98, -0.71], [0.44, -1.2, 0.14], [-0.55, 0.37, -1.25]]}, {"site": "O7", "mean": -1.62, "tensor": [[-1.2, 0.06, -0.25], [-0.01, -1.21, -0.52], [-0.43, -0.98, -2.45]]}]}, "structure": {"cell": {"a": 5.716, "b": 5.806, "c": 9.265, "alpha": 71.92, "beta": 75.38, "gamma": 85.49}, "sites": [["Mg", "2i", 0.0934, 0.225, 0.0274], ["Mg", "2i", 0.2569, 0.1414, 0.4999], ["S", "2i", 0.0055, 0.5496, 0.6894], ["S", "2i", 0.4729, 0.034, 0.8039], ["O", "2i", 0.036, 0.5242, 0.8509], ["O", "2i", 0.0678, 0.8051, 0.5897], ["O", "2i", 0.1693, 0.376, 0.6302], ["O", "2i", 0.2054, 0.9779, 0.902], ["O", "2i", 0.2446, 0.4818, 0.3096], ["O", "2i", 0.3783, 0.1673, 0.1156], ["O", "2i", 0.4742, 0.9777, 0.6498]], "relaxed_in": "r²SCAN", "starting_structure": "a calculated one from the Alexandria database"}, "ground_state": {"method": "r²SCAN", "program": "dft", "energy_above_hull_meV_per_atom": 104, "magnetic_order": "none"}, "run_times": {"this_property": ["HSE06 single point (22 atoms, 12 k-points): 22 s on 16 vCPUs (Intel Xeon).", "HSE06 DFPT permittivity and Born charges with their ground state (22 atoms, 12 k-points, further k-points of its own for the field's response): 94 s on 16 vCPUs (Intel Xeon).", "Together these used 31 vCPU-minutes."]}}